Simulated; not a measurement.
{"formula": "ScPd6Sb2", "space_group": "C2/m", "property": "relaxed structure and formation energy", "method": {"name": "r²SCAN", "program": "dft", "known_error": "On compounds other than oxides and halides in our tests, it missed measured formation enthalpies by 0.06 eV per atom and volumes by 1.6% on average. Its competing phases and elements may have used any of our builds. Put on one zero, their energies agreed within 0.13 meV per atom in nine of ten, but about one magnetic run in fifty ended in another state."}, "notes": ["A learned potential took the relaxation's first steps, and DFT finished it. No distortion of lower symmetry was looked for, except any that an order of spins or orbitals brings, so the crystal may be unstable against one.", "The values with spin–orbit coupling rest on a further run, with no atom moved. All the others leave it out.", "The hull is built from a list of measured and predicted phases of these elements, in the same method. Most of those were relaxed by a learned potential and then loosely by DFT, which in a few left the potential's cell as it was.", "In our tests the cohesive energies of 22 transition metals missed by 0.4 eV per atom on average, and a compound carries its elements' errors in proportion.", "The states at the Fermi level are averaged over about 0.1 eV.", "A label such as Pd1 counts that element's sites, in the structure's order.", "The formation energy is relative to hcp Sc (ferromagnetic in r²SCAN, unlike the real metal; the moments lower that metal by about 40 meV per Sc atom), fcc Pd (ferromagnetic in r²SCAN, unlike the real metal; the moments lower that metal by about 10 meV per Pd atom) and rhombohedral Sb.", "Our list of phases has no other structure of this formula, so none was compared."], "structure": {"cell": {"a": 9.015, "b": 4.264, "c": 8.274, "beta": 108.09}, "sites": [["Sc", "2a", 0, 0, 0], ["Pd", "4i", 0.0092, 0, 0.3232], ["Pd", "4i", 0.3394, 0, 0.4376], ["Pd", "4i", 0.3477, 0, 0.0945], ["Sb", "4i", 0.3036, 0, 0.7489]], "relaxed_in": "r²SCAN", "before_relaxation": {"source": "a calculated one from the Alexandria database", "space_group": "C2/m", "cell": {"a": 9.083, "b": 4.283, "c": 8.377, "beta": 108.15}, "sites": [["Sc", "2a", 0, 0, 0], ["Pd", "4i", 0.0087, 0, 0.3231], ["Pd", "4i", 0.3393, 0, 0.4385], ["Pd", "4i", 0.3469, 0, 0.0952], ["Sb", "4i", 0.3045, 0, 0.7489]]}}, "values": {"formation_energy_eV_per_atom": -0.591, "energy_above_hull_meV_per_atom": 74, "cohesive_energy_eV_per_atom": 4.34, "band_gap_eV": 0.0, "states_at_fermi_level_per_eV_per_atom": 0.41, "unenhanced_sommerfeld_coefficient_mJ_per_K2_per_mol_of_atoms": 0.97, "density_g_per_cm3": 10.18, "volume_Å3_per_atom": 16.8, "magnetic_order": "none", "formation_energy_with_spin_orbit_eV_per_atom": -0.583, "band_gap_with_spin_orbit_eV": 0.0, "states_at_fermi_level_with_spin_orbit_per_eV_per_atom": 0.41, "dimensions_of_bonding": 3, "is_polar": false, "nearest_neighbours_Å": {"Sc–Pd": 2.65, "Pd–Sb": 2.69}, "neighbours": {"Sc": "8 Pd (2 at 2.65, 4 at 2.78 and 2 at 2.99 Å) and 4 Sb at 3.12 Å [cuboctahedron]", "Pd1": "1 Sc at 2.65 Å, 3 Sb (1 at 2.70 and 2 at 2.89 Å) and 8 Pd at 2.83 to 2.98 Å [cuboctahedron]", "Pd2": "3 Sb (1 at 2.69 and 2 at 2.71 Å) and 9 Pd at 2.76 to 3.04 Å [cuboctahedron]", "Pd3": "4 Sb (1 at 2.76, 1 at 3.01 and 2 at 3.03 Å), 3 Sc (2 at 2.78 and 1 at 2.99 Å) and 5 Pd (1 at 2.86, 2 at 2.90 and 2 at 2.92 Å) [cuboctahedron]", "Sb": "10 Pd at 2.69 to 3.03 Å and 2 Sc at 3.12 Å [cuboctahedron]"}, "lowest_mixture_of_other_formulas": [{"formula": "ScPd5Sb", "space_group": "P4/mmm", "share_of_atoms": 0.454, "formation_energy_eV_per_atom": -0.713, "structure_is_from": "OQMD"}, {"formula": "Pd8Sb3", "space_group": "R-3c", "share_of_atoms": 0.407, "formation_energy_eV_per_atom": -0.45, "structure_is_from": "the Materials Project"}, {"formula": "ScPdSb", "space_group": "F-43m", "share_of_atoms": 0.139, "formation_energy_eV_per_atom": -1.141, "structure_is_from": "the Materials Project"}], "energy_above_that_mixture_meV_per_atom": 74}, "notes_on_the_results": {"notes": ["No lower state came from starting with parallel spins."]}, "run_times": {"relaxation_and_ground_state": ["The learned potential PET-MAD, first guess at the structure, which DFT may not use (9 atoms): 11 s on 4 vCPUs (Intel Xeon).", "r²SCAN single point, 2 runs (9 atoms): 15 s (72 k-points, spin-polarised) and 17 s (240 k-points, light settings) on 4 vCPUs (AMD EPYC).", "r²SCAN single point, 3 runs (9 atoms): from 7 s (240 k-points, spin-polarised, light settings) to 14 s (576 k-points) on 16 vCPUs (AMD EPYC), summing to 30 s.", "r²SCAN relaxation (9 atoms, 288 k-points, 6 steps): 13 s on 16 vCPUs (AMD EPYC).", "r²SCAN single point with band energies (9 atoms, 300 k-points, bands at 432 k-points): 26 s on 16 vCPUs (AMD EPYC).", "r²SCAN single point with density of states (9 atoms, 144 k-points, 1,152-point k-mesh for the density of states): 14 s on 16 vCPUs (AMD EPYC).", "r²SCAN+SOC single point with density of states (9 atoms, 144 k-points, 1,152-point k-mesh for the density of states): 58 s on 16 vCPUs (AMD EPYC).", "Together these used 40 vCPU-minutes."]}}